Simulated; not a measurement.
{"reaction": "[Cu(H₂O)₆]²⁺ + C₁₀H₁₂N₂O₈⁴⁻ ⇌ [Cu(C₁₀H₁₂N₂O₈)]²⁻ + 6 H₂O", "what": "Binding of C₁₀H₁₂N₂O₈⁴⁻, to give Cu(II) with 1 × ethylenediaminetetraacetate, at a net charge of −2", "ligand": {"name": "ethylenediaminetetraacetate", "as_a_neutral_molecule": "C₁₀H₁₆N₂O₈", "SMILES_without_its_movable_protons,_and_with_its_donors_numbered": "[O-:3]C(=[O:7])C[N:1](CC([O-:4])=[O:8])CC[N:2](CC([O-:5])=[O:9])CC([O-:6])=[O:10]"}, "about": "An equilibrium in water at 25 °C and infinite dilution, of the sort that decides what wet etches, cleans and polishes dissolve and keep in solution. A complex here has one central atom, and is given in its lowest form found, with whatever number of bound waters that has. Ions and ligands are crossed to fill series, so many of these species would really precipitate, polymerise or react further, or form too slowly to be seen, and none of that is considered.", "series": ["Binding of C₁₀H₁₂N₂O₈⁴⁻, to give M(II) with 1 × ethylenediaminetetraacetate, at a net charge of −2", "Binding of L, with a charge of −4, to give Cu(II) with 1 × L, at a net charge of −2", "Binding of C₁₀H₁₂N₂O₈⁴⁻, to give Cu(II) with n × ethylenediaminetetraacetate, at a net charge of +2 − 4n"], "method": {"solvent": "There are two models of the water, both inside a continuum. The fuller one gives each solute 12 explicit outer waters, beyond any that are bound to its centre. The other has no outer waters. The continuum has no hydrogen bonds, and hydrates small or highly charged ions too weakly, so without outer waters a reaction that neutralises charge is often too favourable by many powers of ten.", "structures": "The learned potential OrbMol-v2, with a cheap continuum and corrections from DFT, searched the number of bound waters, the donors, the protons' places, the shape and the conformation. The lowest forms were then relaxed in B3LYP-D4 by PySCF, in C-PCM water with SMD's radii, with def2-SVP on H to F, def2-TZVP on heavier atoms (less the main groups' f functions), and diffuse functions on N, chalcogens and halogens. They were ranked by their free energy in ωB97M-V, the main method, less 8 kJ/mol for each bound water, which is our estimate of its gain from outer waters. The lowest was given outer waters, as were any close second and any likely form with one or two more bound waters, which may last only among outer ones. The lowest of those was then taken, by that method and the potential's vibrations, or by DFT's own where those were in doubt. It's used in every method. The model with no outer waters uses the form from which that cluster was begun, which needn't be its own lowest. Except under its clusters, a species is described below as it is with no outer waters.", "outer_waters": "The learned potential searched about 250 arrangements of the outer waters on that form, and B3LYP-D4 relaxed the whole of the likeliest cluster in which the solute keeps its protons and ligands. Its vibrations are from one-sided differences of DFT's forces, less the potential's estimate of their anharmonic error. A solute X has the chemical potential of X(H₂O)₁₂, less that of (H₂O)₁₂ at a twelfth of the liquid's concentration. One minimum so stands for the liquid's many arrangements. Bound waters may come off as it relaxes, which leaves more than 12 outer ones, and those further ones are subtracted at water's own chemical potential. The solute's conformation isn't searched again among the waters, so it may keep an inner hydrogen bond that they would really open. A free ligand, or an ion with only water's ligands, usually has the mean of two or three independent searches. Any CCSD(T) value with outer waters is ωB97M-V's, plus what CCSD(T) changes in the reaction without them, in which each proton is for this counted as H₃O⁺ less H₂O. There is none if a species has another form among the waters.", "free_energies": "All methods share the terms for nuclear motion: a rigid rotor with B3LYP-D4's unscaled harmonic vibrations, from differences of its forces, with Grimme's free-rotor entropy for modes under about 100 cm⁻¹. Small imaginary wavenumbers, which waters' nearly free turns often give, count as real. The terms include the spin's multiplicity and the symmetry number, which for a complex and its clusters is that of its donors on the nearest ideal polyhedron, halved if it's chiral and its ligand isn't. A linear complex has the whole molecule's, if that is larger. Other forms, conformers and orbital degeneracy aren't counted. Solutes are at 1 mol/L, and water is the pure liquid.", "stand_ins": "So it searched again, with a closed-shell element standing in for the centre, for the forms and outer waters of [Cu(C₁₀H₁₂N₂O₈)]²⁻. DFT relaxed both results with the real element, and the second was taken if it was clearly lower or a new form.", "energies": "Final energies are single points by PySCF, in the def2-TZVPD basis with density fitting, in SMD's continuum of water at 25 °C, with SMD18's radii for Br and I and at least 2 Å for each metal. Elements past Kr have def2's scalar-relativistic core potentials, and there is no other relativity, no spin–orbit coupling and no counterpoise correction. The second continuum is C-PCM, with 1.2 times the van der Waals radii (1.32 Å for H, and at least 2.4 Å for metals) and no surface tensions. The values in a vacuum are on the same structures. There most ions with two or more negative charges don't bind their last electrons, which only the basis holds in. Open shells are unrestricted. Several fillings of the centre's open shell were tried where its levels lie close.", "water": "With outer waters, a water molecule's chemical potential is the step from (H₂O)₁₂ to (H₂O)₁₃, by the means of about 16 searches of each. Without them, it's that of one molecule in the continuum, at 55.34 mol/L.", "properties": "Charges, spins and Wiberg's bond orders are of ωB97M-V's orbitals in SMD, in intrinsic atomic orbitals that are built on the free atoms' Hartree–Fock orbitals. The frontier levels are that calculation's too, where the lowest empty one is often a diffuse state, and the dipole is about the centre of mass.", "tests": "Of 464 species that were searched again with twice the starts, 13 came out over 14 kJ/mol lower with outer waters, which is 2.5 powers of ten in a constant, and 13 as much higher. The largest fall was 25 kJ/mol. Of 925 searches of outer waters on ions that had several, 1 ended over 25 kJ/mol above their middle one, or the lower of two. Such a stray is left out, but wouldn't be noticed in a complex with a ligand, which nearly always has only one. In 189 reactions with no outer waters, ωB97M-V/def2-QZVPPD was 2.9 kJ/mol from the main method on average (4.2% of their free energies' mean size). In 189 reactions with no outer waters, ωB97M-V by Psi4 was 0.9 kJ/mol from the main method on average (1.3% of their free energies' mean size).", "runs": "The runs below include those on rival forms, whose warnings needn't apply to the forms that are used."}, "results": [{"model": "with 12 outer waters", "equation": "[Cu(H₂O)₆]²⁺ + C₁₀H₁₂N₂O₈⁴⁻ ⇌ [Cu(C₁₀H₁₂N₂O₈)]²⁻ + 6 H₂O", "known_error": "Against 553 binding constants that were measured, or follow from measured constants, ωB97M-V's values with 12 outer waters were 2.5 powers of ten off on average (50% of their mean size), with a mean error of +1.8. The other methods' average misses were: PBE0-D3(BJ) 3.3, r²SCAN-D4 2.9, CCSD(T) 2.5 (on 131). Between like-charged cases that differ only in the ion or the ligand, the 2741 changes were off by 67% of their measured mean size, and 92% of the 1754 of a power of ten or more had the right sign. Within one oxidation state, the 2708 changes were off by 67% of their measured mean size, and 92% of the 1736 of a power of ten or more had the right sign. The check of ωB97M-V, whose marks were 2 powers of ten, 50% and 85%, was missed. For the 80 with a ligand that we class, like this one, as binding by three or more donors, the mean error was +6.2, with a standard deviation of 4.0. For the 20 with this case's charges, the mean error was +9.3, with a standard deviation of 4.6. For the 59 with this ion, the mean error was +2.8, with a standard deviation of 2.0. For the 21 with this ligand, the mean error was +11.7, with a standard deviation of 2.4.", "scatter": "Independent searches of one solute's outer waters scatter by about 6 kJ/mol, which here is a standard deviation of about 1.3 in the value.", "log₁₀ K of binding": {"ωB97M-V": 31.4, "PBE0-D3(BJ)": 34.7, "r²SCAN-D4": 35.2}, "agreement": "The 3 methods agree in sign, and span 3.8, or 12% of ωB97M-V's value. They share the structures and the model of the water, whose errors aren't in that spread."}, {"model": "with no outer waters", "equation": "[Cu(H₂O)₆]²⁺ + C₁₀H₁₂N₂O₈⁴⁻ ⇌ [Cu(C₁₀H₁₂N₂O₈)]²⁻ + 6 H₂O", "known_error": "Against 553 binding constants that were measured, or follow from measured constants, ωB97M-V's values with no outer waters were 9.3 powers of ten off on average (185% of their mean size), with a mean error of +9.3. The other methods' average misses were: PBE0-D3(BJ) 10.0, r²SCAN-D4 10.1, LC-ωPBE-D3(BJ) 10.4, CCSD(T) 9.1 (on 188). Between like-charged cases that differ only in the ion or the ligand, the 2741 changes were off by 121% of their measured mean size, and 93% of the 1754 of a power of ten or more had the right sign. Within one oxidation state, the 2708 changes were off by 120% of their measured mean size, and 93% of the 1736 of a power of ten or more had the right sign. The check of ωB97M-V, whose marks were 2 powers of ten, 50% and 85%, was missed. For the 80 with a ligand that we class, like this one, as binding by three or more donors, the mean error was +16.8, with a standard deviation of 9.9. For the 20 with this case's charges, the mean error was +22.1, with a standard deviation of 4.2. For the 59 with this ion, the mean error was +9.6, with a standard deviation of 5.4. For the 21 with this ligand, the mean error was +27.0, with a standard deviation of 9.8.", "log₁₀ K of binding": {"ωB97M-V": 49.0, "PBE0-D3(BJ)": 50.2, "r²SCAN-D4": 50.8, "LC-ωPBE-D3(BJ)": 53.7}, "agreement": "The 4 methods agree in sign, and span 4.7, or 10% of ωB97M-V's value. They share the structures and the model of the water, whose errors aren't in that spread.", "in_another_continuum": {"ωB97M-V in C-PCM": 61.5}}], "free_energy's_parts_kJ_per_mol": {"ωB97M-V energy in a vacuum": -2519.7, "ωB97M-V SMD solvation": 2344.1, "B3LYP-D4 nuclear motion, with spin and symmetry": -104.2, "total with no outer waters": -279.8, "ωB97M-V change to the model with outer waters": 100.5, "total with 12 outer waters": -179.3}, "species": [{"species": "[Cu(H₂O)₆]²⁺", "spin": "doublet", "spins_tried": ["doublet"], "ωB97M-V_⟨S²⟩": 0.751, "coordination_number": 6, "shape": "octahedral", "bonds_to_the_centre": [{"donor": "H₂O", "B3LYP-D4_lengths_Å": [2.022, 2.025, 2.027, 2.028, 2.302, 2.309], "ωB97M-V_bond_orders": [0.18, 0.18, 0.18, 0.18, 0.07, 0.07]}], "ωB97M-V_charges_e": {"Cu": 1.49, "H₂O, on average": 0.09}, "ωB97M-V_spin_on_the_centre": 0.81, "most_positive_proton": {"on": "O", "ωB97M-V_charge_e": 0.442, "B3LYP-D4_bond_length_Å": 0.973}, "ωB97M-V_levels_eV": {"highest filled": -11.1, "lowest empty": -1.126}, "ωB97M-V_dipole_D": 3.8, "ωB97M-V_SMD_solvation_energy_kJ_per_mol": -919.8, "B3LYP-D4_zero_point_energy_kJ_per_mol": 385.2, "B3LYP-D4_symmetric_stretch_of_the_bonds_to_the_centre_cm⁻¹": 373, "symmetry_number": 24, "searched": {"relaxations by the learned potential": 264, "constitutions ranked by DFT": 8, "forms that DFT began to relax": 6}, "other_forms": [{"form": "[Cu(H₂O)₅]²⁺", "spin": "doublet", "shape": "square pyramidal", "donors": {"H₂O": 5}, "free_energy_above_it_with_no_outer_waters_kJ_per_mol": {"ωB97M-V": 5.5, "PBE0-D3(BJ)": 2.9, "r²SCAN-D4": 5.8, "LC-ωPBE-D3(BJ)": -0.2}}, {"form": "[Cu(H₂O)₄]²⁺", "spin": "doublet", "shape": "square planar", "donors": {"H₂O": 4}, "free_energy_above_it_with_no_outer_waters_kJ_per_mol": {"ωB97M-V": 33.1, "PBE0-D3(BJ)": 29.0, "r²SCAN-D4": 35.6, "LC-ωPBE-D3(BJ)": 23.6}}], "its_clusters_with_outer_waters": [{"hydrogen_bonds_given_to_the_outer_waters": 12, "hydrogen_bonds_taken_from_them": 5, "ωB97M-V_charge_on_them_e": 0.58, "B3LYP-D4_bonds_to_the_centre_Å": {"H₂O": [2.018, 2.023, 2.03, 2.035, 2.403, 2.435]}, "ωB97M-V_chemical_potential_less_that_with_no_outer_waters_kJ_per_mol": -25.5}, {"hydrogen_bonds_given_to_the_outer_waters": 12, "hydrogen_bonds_taken_from_them": 4, "ωB97M-V_charge_on_them_e": 0.6, "B3LYP-D4_bonds_to_the_centre_Å": {"H₂O": [1.963, 1.994, 2.066, 2.082, 2.33, 2.508]}, "ωB97M-V_chemical_potential_less_that_with_no_outer_waters_kJ_per_mol": -27.8}, {"hydrogen_bonds_given_to_the_outer_waters": 12, "hydrogen_bonds_taken_from_them": 4, "ωB97M-V_charge_on_them_e": 0.62, "B3LYP-D4_bonds_to_the_centre_Å": {"H₂O": [2.004, 2.019, 2.022, 2.033, 2.425, 2.428]}, "ωB97M-V_chemical_potential_less_that_with_no_outer_waters_kJ_per_mol": -25.9}]}, {"species": "C₁₀H₁₂N₂O₈⁴⁻", "spin": "singlet", "ωB97M-V_most_negative_donor's_charge_e": -0.8, "ωB97M-V_levels_eV": {"highest filled": -7.867, "lowest empty": 1.064}, "ωB97M-V_dipole_D": 9.21, "ωB97M-V_SMD_solvation_energy_kJ_per_mol": -2376.1, "B3LYP-D4_zero_point_energy_kJ_per_mol": 605.6, "symmetry_number": 1, "searched": {"relaxations by the learned potential": 352, "constitutions ranked by DFT": 1, "forms that DFT began to relax": 5}, "its_clusters_with_outer_waters": [{"hydrogen_bonds_given_to_the_outer_waters": 0, "hydrogen_bonds_taken_from_them": 13, "ωB97M-V_charge_on_them_e": -1.1, "ωB97M-V_chemical_potential_less_that_with_no_outer_waters_kJ_per_mol": -44.9}, {"hydrogen_bonds_given_to_the_outer_waters": 0, "hydrogen_bonds_taken_from_them": 13, "ωB97M-V_charge_on_them_e": -1.1, "ωB97M-V_chemical_potential_less_that_with_no_outer_waters_kJ_per_mol": -43.7}, {"hydrogen_bonds_given_to_the_outer_waters": 0, "hydrogen_bonds_taken_from_them": 13, "ωB97M-V_charge_on_them_e": -1.13, "ωB97M-V_chemical_potential_less_that_with_no_outer_waters_kJ_per_mol": -47.0}]}, {"species": "[Cu(C₁₀H₁₂N₂O₈)]²⁻", "spin": "doublet", "spins_tried": ["doublet"], "ωB97M-V_⟨S²⟩": 0.752, "coordination_number": 6, "shape": "distorted octahedral", "opposite_each_other": ["amine N of C₁₀H₁₂N₂O₈ and carboxyl O of C₁₀H₁₂N₂O₈", "amine N of C₁₀H₁₂N₂O₈ and carboxyl O of C₁₀H₁₂N₂O₈", "carboxyl O of C₁₀H₁₂N₂O₈ and carboxyl O of C₁₀H₁₂N₂O₈"], "bonds_to_the_centre": [{"donor": "carboxyl O of C₁₀H₁₂N₂O₈", "B3LYP-D4_lengths_Å": [1.963, 1.963, 2.15, 2.156], "ωB97M-V_bond_orders": [0.22, 0.22, 0.14, 0.14]}, {"donor": "amine N of C₁₀H₁₂N₂O₈", "B3LYP-D4_lengths_Å": [2.27, 2.273], "ωB97M-V_bond_orders": [0.08, 0.08]}], "ωB97M-V_charges_e": {"Cu": 1.39, "C₁₀H₁₂N₂O₈": -3.39}, "ωB97M-V_spin_on_the_centre": 0.76, "ωB97M-V_levels_eV": {"highest filled": -8.419, "lowest empty": 0.148}, "ωB97M-V_dipole_D": 19.84, "ωB97M-V_SMD_solvation_energy_kJ_per_mol": -767.1, "B3LYP-D4_zero_point_energy_kJ_per_mol": 621.0, "symmetry_number": 1.0, "searched": {"relaxations by the learned potential": 2016, "constitutions ranked by DFT": 123, "forms that DFT began to relax": 26}, "other_forms": [{"form": "[Cu(C₁₀H₁₂N₂O₈)(H₂O)]²⁻", "spin": "doublet", "shape": "octahedral", "donors": {"amine N of C₁₀H₁₂N₂O₈": 2, "carboxyl O of C₁₀H₁₂N₂O₈": 3, "H₂O": 1}, "free_energy_above_it_with_no_outer_waters_kJ_per_mol": {"ωB97M-V": 14.4, "PBE0-D3(BJ)": 11.0, "r²SCAN-D4": 10.7, "LC-ωPBE-D3(BJ)": 14.7}}, {"form": "[Cu(C₁₀H₁₂N₂O₈)(H₂O)]²⁻", "spin": "doublet", "shape": "square pyramidal", "donors": {"amine N of C₁₀H₁₂N₂O₈": 2, "carboxyl O of C₁₀H₁₂N₂O₈": 2, "H₂O": 1}, "free_energy_above_it_with_no_outer_waters_kJ_per_mol": {"ωB97M-V": 30.1, "PBE0-D3(BJ)": 22.6, "r²SCAN-D4": 18.4, "LC-ωPBE-D3(BJ)": 25.2}}], "B3LYP-D4_harmonic_wavenumbers_cm⁻¹": "32 36 41 51 70 91 104 128 157 158 177 188 201 224 233 253 273 297 327 345 359 385 390 416 455 459 494 504 539 549 577 592 622 664 715 720 731 737 853 874 923 925 928 932 975 980 983 986 1014 1019 1080 1150 1152 1153 1210 1235 1269 1294 1297 1308 1331 1333 1337 1351 1355 1379 1395 1398 1400 1406 1409 1430 1435 1444 1448 1466 1475 1591 1593 1611 1624 3007 3016 3026 3028 3044 3044 3098 3099 3100 3102 3104 3115", "B3LYP-D4_atoms_Å": "Cu 0.000 0.000 0.000; O 1.415 -0.650 -1.482; C 2.427 -1.265 -1.019; O 3.276 -1.863 -1.718; C 2.605 -1.318 0.510; N 1.915 -0.236 1.202; C 2.589 1.059 1.074; C 1.761 2.165 0.415; O 0.631 1.856 -0.104; O 2.231 3.318 0.394; C 1.464 -0.537 2.567; C 0.260 0.316 2.976; N -0.890 0.111 2.086; C -1.821 1.229 1.990; C -2.544 1.295 0.631; O -1.995 0.729 -0.366; O -3.618 1.937 0.582; C -1.555 -1.183 2.268; C -1.258 -2.227 1.189; O -0.614 -1.859 0.145; O -1.674 -3.387 1.363; H 2.178 -2.279 0.834; H 3.685 -1.345 0.738; H 3.498 0.952 0.460; H 2.925 1.431 2.056; H 2.274 -0.371 3.302; H 1.202 -1.603 2.613; H 0.529 1.381 2.947; H 0.002 0.076 4.024; H -1.259 2.171 2.083; H -2.580 1.219 2.792; H -1.301 -1.626 3.246; H -2.648 -1.048 2.267", "forms_compared_with_outer_waters": {"about": "Each is from its own search, and as DFT left it. Their free energies are by ωB97M-V and the learned potential's vibrations, and are unsure by about 10 kJ/mol. ", "forms": [{"form": "[Cu(C₁₀H₁₂N₂O₈)]²⁻", "spin": "doublet", "shape": "octahedral", "donors": {"carboxyl O of C₁₀H₁₂N₂O₈": 4, "amine N of C₁₀H₁₂N₂O₈": 2}, "free_energy_kJ_per_mol": 0}, {"form": "[Cu(C₁₀H₁₂N₂O₈)(H₂O)]²⁻", "spin": "doublet", "shape": "octahedral", "donors": {"amine N of C₁₀H₁₂N₂O₈": 2, "carboxyl O of C₁₀H₁₂N₂O₈": 3, "H₂O": 1}, "free_energy_kJ_per_mol": 13}]}, "its_clusters_with_outer_waters": [{"hydrogen_bonds_given_to_the_outer_waters": 0, "hydrogen_bonds_taken_from_them": 10, "ωB97M-V_charge_on_them_e": -0.61, "B3LYP-D4_bonds_to_the_centre_Å": {"carboxyl O of C₁₀H₁₂N₂O₈": [1.97, 1.972, 2.058, 2.308], "amine N of C₁₀H₁₂N₂O₈": [2.157, 2.301]}, "ωB97M-V_chemical_potential_less_that_with_no_outer_waters_kJ_per_mol": -25.3}], "the_first_cluster's_B3LYP-D4_atoms_Å": "Cu 0.000 0.000 0.000; O 0.919 -0.578 -1.748; C 2.129 -0.923 -1.632; O 2.785 -1.451 -2.576; C 2.843 -0.756 -0.285; N 2.217 0.241 0.566; C 2.538 1.623 0.216; C 1.335 2.485 -0.184; O 0.212 1.919 -0.395; O 1.509 3.716 -0.310; C 2.173 -0.034 2.004; C 1.003 0.687 2.677; N -0.317 0.319 2.109; C -1.316 1.390 2.214; C -2.348 1.368 1.081; O -2.250 0.476 0.193; O -3.221 2.280 1.098; C -0.814 -0.973 2.612; C -0.515 -2.153 1.698; O -0.238 -1.899 0.475; O -0.587 -3.306 2.168; H 2.788 -1.742 0.202; H 3.910 -0.552 -0.480; H 3.224 1.645 -0.646; H 3.062 2.136 1.040; H 3.102 0.288 2.512; H 2.089 -1.121 2.145; H 1.126 1.772 2.560; H 1.025 0.475 3.759; H -0.807 2.361 2.156; H -1.849 1.361 3.180; H -0.422 -1.188 3.619; H -1.911 -0.939 2.696; O -3.083 3.777 -1.319; H -3.259 3.258 -0.505; H -2.263 4.277 -1.096; O -2.588 1.254 -2.470; H -2.504 0.870 -1.570; H -2.727 2.205 -2.265; O 5.125 -0.087 -3.340; H 5.850 -0.522 -2.867; H 4.323 -0.570 -3.049; O 2.111 -4.397 2.375; H 2.404 -4.438 1.431; H 1.223 -3.995 2.336; O 2.753 -4.741 -0.266; H 1.901 -4.471 -0.687; H 3.449 -4.253 -0.761; O -1.040 -5.515 0.548; H -0.627 -5.199 -0.281; H -0.934 -4.733 1.140; O 1.017 -3.083 -3.882; H 1.704 -2.459 -3.541; H 1.511 -3.779 -4.340; O -0.863 5.172 -0.340; H -1.256 5.052 0.554; H -0.035 4.635 -0.340; O 0.873 -6.965 2.021; H 0.167 -6.575 1.457; H 1.405 -6.178 2.263; O -2.342 4.725 2.002; H -2.687 3.828 1.770; H -1.855 4.598 2.830; O 0.339 -3.952 -1.324; H 0.131 -3.162 -0.775; H 0.501 -3.634 -2.242; O 4.647 -3.321 -1.753; H 4.034 -2.629 -2.096; H 4.916 -3.826 -2.534"}], "run_times": ["a search by a learned potential (OrbMol-v2, with a cheap continuum), with single points by B3LYP-D4 in C-PCM water in PySCF, 2 runs (3 to 19 atoms): 18 to 197 s each on 8 vCPUs (AMD EPYC).", "relaxation of the likeliest forms by B3LYP-D4 in C-PCM water, in PySCF (19 atoms): 597 s on 8 vCPUs (AMD EPYC).", "a search by a learned potential (OrbMol-v2, with a cheap continuum), with single points and forces by B3LYP-D4 in C-PCM water in PySCF (19 atoms): 230 s on 8 vCPUs (AMD EPYC).", "relaxation of the likeliest forms by B3LYP-D4 in C-PCM water, in PySCF (3 atoms): 17 s on 4 vCPUs (AMD EPYC).", "vibrations by B3LYP-D4 in C-PCM water, in PySCF (3 atoms): 5 s on 4 vCPUs (AMD EPYC).", "def2-TZVPD single points in PySCF, in four functionals in SMD water, and in ωB97M-V also in C-PCM and a vacuum, 5 runs (3 to 19 atoms): 11 to 409 s each on 4 vCPUs (AMD EPYC).", "vibrations by B3LYP-D4 in C-PCM water, in PySCF, 3 runs (13 to 19 atoms): 98 to 415 s each on 16 vCPUs (AMD EPYC, Intel Xeon).", "a search of outer waters by a learned potential (OrbMol-v2, with a cheap continuum), 9 runs (55 to 72 atoms): 794 to 2,396 s each on 32 vCPUs (AMD EPYC, Intel Xeon).", "relaxation with outer waters by B3LYP-D4 in C-PCM water, in PySCF, 3 runs (55 atoms): 981 to 1,263 s each on 16 vCPUs (AMD EPYC).", "def2-TZVPD single points in PySCF, in three functionals in SMD water, 3 runs (55 atoms): 1,244 to 1,498 s each on 16 vCPUs (AMD EPYC).", "vibrations with outer waters by B3LYP-D4 in C-PCM water, in PySCF, 32 runs (55 to 69 atoms): 1,742 to 7,273 s each on 32 vCPUs (AMD EPYC, Intel Xeon).", "a search by a learned potential (OrbMol-v2, with a cheap continuum), with single points by B3LYP-D4 in C-PCM water in PySCF, 2 runs (32 to 42 atoms): 749 to 1,837 s each on 16 vCPUs (AMD EPYC).", "relaxation of the likeliest forms by B3LYP-D4 in C-PCM water, in PySCF, 4 runs (32 to 36 atoms): 569 to 2,997 s each on 16 vCPUs (AMD EPYC, Intel Xeon).", "def2-TZVPD single points in PySCF, in four functionals in SMD water, and in ωB97M-V also in C-PCM and a vacuum, 4 runs (32 atoms): 1,135 to 1,642 s each on 8 vCPUs (AMD EPYC).", "vibrations by B3LYP-D4 in C-PCM water, in PySCF, 7 runs (32 to 36 atoms): 958 to 2,046 s each on 32 vCPUs (AMD EPYC, Intel Xeon).", "relaxation with outer waters by B3LYP-D4 in C-PCM water, in PySCF, 9 runs (68 to 72 atoms): 1,056 to 5,037 s each on 32 vCPUs (AMD EPYC, Intel Xeon).", "def2-TZVPD single points in PySCF, in three functionals in SMD water, 6 runs (68 to 72 atoms): 1,332 to 2,619 s each on 60 vCPUs (AMD EPYC, Intel Xeon).", "a search by a learned potential (OrbMol-v2, with a cheap continuum), with single points and forces by B3LYP-D4 in C-PCM water in PySCF, 2 runs (42 to 45 atoms): 3,312 to 4,174 s each on 16 vCPUs (AMD EPYC).", "relaxation of the likeliest forms by B3LYP-D4 in C-PCM water, in PySCF, 2 runs (39 atoms): 766 to 1,897 s each on 32 vCPUs (AMD EPYC).", "a search by a learned potential (OrbMol-v2, with a cheap continuum and a closed-shell stand-in for the centre), with single points by B3LYP-D4 in C-PCM water in PySCF (42 atoms): 2,779 s on 16 vCPUs (AMD EPYC).", "a search by a learned potential (OrbMol-v2, with a cheap continuum and a closed-shell stand-in for the centre), with single points and forces by B3LYP-D4 in C-PCM water in PySCF, 2 runs (42 to 45 atoms): 4,203 to 4,869 s each on 16 vCPUs (AMD EPYC).", "def2-TZVPD single points in PySCF, in four functionals in SMD water, and in ωB97M-V also in C-PCM and a vacuum, 6 runs (33 to 39 atoms): 1,557 to 2,984 s each on 16 vCPUs (AMD EPYC, Intel Xeon).", "a search for forms with more bound waters by a learned potential (OrbMol-v2, with a cheap continuum), with single points by B3LYP-D4 in C-PCM water in PySCF (36 atoms): 166 s on 16 vCPUs (AMD EPYC).", "a search of outer waters by a learned potential (OrbMol-v2, with a cheap continuum), with a closed-shell stand-in for the centre, 3 runs (69 to 72 atoms): 1,405 to 2,324 s each on 32 vCPUs (AMD EPYC, Intel Xeon)."]}